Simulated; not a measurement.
{"formula": "C14H11N3O2S", "space_group": "P-1", "property": "band gap", "method": {"name": "HSE06, without phonons or spin–orbit coupling, but for the values that name the coupling", "program": "dft", "known_error": ""}, "notes": ["Coordinates of k are in the reciprocal axes of the conventional cell."], "caution": "The crystal's structure or ground state is in some doubt; see the notes after the results.", "values": {"band_gap_eV": 2.76, "gap_type": "direct", "valence_top_at": "zone-boundary point k = (0, 0, 0.5)", "conduction_bottom_at": "zone-boundary point k = (0, 0, 0.5)", "least_direct_gap_eV": 2.76, "band_gap_with_spin_orbit_eV": 2.76}, "structure": {"cell": {"a": 3.914, "b": 8.006, "c": 20.22, "alpha": 90.14, "beta": 92.28, "gamma": 100.21}, "sites": [["C", "2i", 0.0284, 0.1156, 0.1607], ["C", "2i", 0.0719, 0.9923, 0.787], ["C", "2i", 0.1179, 0.9263, 0.9023], ["C", "2i", 0.1959, 0.3258, 0.0521], ["C", "2i", 0.2168, 0.2715, 0.4557], ["C", "2i", 0.2942, 0.4065, 0.4123], ["C", "2i", 0.2932, 0.1174, 0.4356], ["C", "2i", 0.3159, 0.1373, 0.7982], ["C", "2i", 0.3659, 0.0738, 0.9127], ["C", "2i", 0.3962, 0.3914, 0.7358], ["C", "2i", 0.4452, 0.3887, 0.3515], ["C", "2i", 0.443, 0.0994, 0.3746], ["C", "2i", 0.477, 0.7662, 0.6686], ["C", "2i", 0.4682, 0.1796, 0.8605], ["H", "2i", 0.0403, 0.0361, 0.2625], ["H", "2i", 0.097, 0.2894, 0.502], ["H", "2i", 0.0934, 0.4113, 0.0854], ["H", "2i", 0.2229, 0.2282, 0.1701], ["H", "2i", 0.2236, 0.3813, 0.003], ["H", "2i", 0.2364, 0.0072, 0.467], ["H", "2i", 0.3289, 0.7101, 0.1328], ["H", "2i", 0.3615, 0.7812, 0.7153], ["H", "2i", 0.4492, 0.3055, 0.0718], ["H", "2i", 0.4845, 0.1019, 0.9617], ["H", "2i", 0.4951, -0.0243, 0.3607], ["O", "2i", 0.0385, 0.8303, 0.957], ["O", "2i", 0.4289, 0.2299, 0.7419], ["N", "2i", 0.237, 0.5711, 0.4182], ["N", "2i", 0.3404, 0.6554, 0.3673], ["N", "2i", 0.4751, 0.5482, 0.3241], ["S", "2i", 0.2289, 0.5073, 0.7885]], "relaxed_in": "r²SCAN+rVV10", "starting_structure": "a measured one from the Crystallography Open Database"}, "ground_state": {"method": "r²SCAN+rVV10", "program": "dft", "energy_above_hull_meV_per_atom": 314, "band_gap_eV": 2.01, "magnetic_order": "none"}, "notes_on_the_results": {"notes": ["The conduction bands are as low at the zone-boundary point k = (0, 0.5, −0.5), to within 0.01 eV.", "Spin–orbit coupling doesn't change the gap in r²SCAN on this structure, and so is taken not to change HSE06's.", "The remaining notes are on the crystal's structure and ground state.", "Its volume ends 8% smaller and its cell's a ends 7% shorter than in the measured structure from which it began. The calculation leaves out thermal and zero-point expansion."]}, "run_times": {"this_property": ["HSE06 single point with band energies (62 atoms, 18 k-points, bands at 6 k-points): 21 s on 32 vCPUs (AMD EPYC).", "r²SCAN single point, 2 runs (62 atoms): 15 s (18 k-points) and 23 s (64 k-points) on 16 vCPUs (Intel Xeon).", "r²SCAN single point with band energies, 2 runs (62 atoms, 18 k-points): 28 s (bands at 52 k-points) and 65 s (bands at 72 k-points) on 16 vCPUs (Intel Xeon).", "r²SCAN+SOC single point with band energies (62 atoms, 18 k-points, with a search for the band edges over many further k-points): 20 s on 16 vCPUs (AMD EPYC).", "Together these used 51 vCPU-minutes.", "Of these, the runs added for a study of the band edges with spin–orbit coupling (methods run: r²SCAN, r²SCAN+SOC) used 40 vCPU-minutes.", "A calculation may also rest on runs that weren't added for it."]}}